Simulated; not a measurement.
{"formula": "Y4PTeSe2", "space_group": "P2/m", "property": "orbital make-up of the electronic states", "method": {"name": "r²SCAN+rVV10, with Löwdin's projections of the states", "program": "our DFT code", "known_error": "In our tests on 61 crystals, our DFT code and VASP agreed within 0.05 eV on a centre and 1 point on a share nine times in ten, but another choice of orbitals often changes a share by 10 to 60% of itself, and typically moves a centre by 0.1 eV, or by 0.3 for an early metal's d and 0.7 for a metal's p."}, "notes": ["Our DFT code projects the states on free atoms' orbitals, made orthogonal by Löwdin's method, and our own script averages over energy, so counts and shares are approximate.", "A shell's centre is the mean energy of the middle 80% of its filled states, over all its element's atoms, and its marks are the means around their 10% and 90% points. Its count includes its share of the bonds, so a formally empty shell has one too.", "Energies are from the Fermi level, and states are counted down to −17 eV. A shell may have gaps between its marks, so its centre is a mean and needn't be a level. Weight in a distant band can pull a mark far out, and the centre too.", "Densities of states are of both spins, and are converged to about 5%, except beside narrow peaks and in dips. Those at the Fermi level are averaged over about 0.1 eV, so beside a steep edge they take in its tail.", "The rest of the states lies in shells that aren't named, such as most elements' outer s, or in no orbital, as between the atoms. Most metals' empty p shells aren't projected on, so their neighbours' counts and shares take in part of that weight.", "The d shell of Y is wide enough to take in part of the neighbours' states, so its weight in the filled states and at the Fermi level can be too high.", "These states are calculated without spin–orbit coupling, which would split Se 4p and Te 5p."], "structure": {"cell": {"a": 7.08, "b": 4.089, "c": 7.263, "beta": 109.16}, "sites": [["Y", "2m", 0.2551, 0, 0.7813], ["Y", "2n", 0.238, 0.5, 0.2222], ["P", "1a", 0, 0, 0], ["Te", "1f", 0, 0.5, 0.5], ["Se", "1e", 0.5, 0.5, 0], ["Se", "1g", 0.5, 0, 0.5]], "relaxed_in": "r²SCAN+rVV10", "starting_structure": "a calculated one from the Alexandria database"}, "values": {"filled_shells": {"Y 4d": {"electrons_per_atom": 2.1, "centre_eV": null, "lower_mark_eV": null, "upper_mark_eV": -0.4}, "P 3p": {"electrons_per_atom": 3.9, "centre_eV": -3.54, "lower_mark_eV": -4.8, "upper_mark_eV": -2.9}, "Te 5s": {"electrons_per_atom": 1.6, "centre_eV": -12.88, "lower_mark_eV": -13.0, "upper_mark_eV": -12.5}, "Te 5p": {"electrons_per_atom": 4.5, "centre_eV": -4.47, "lower_mark_eV": -5.8, "upper_mark_eV": -3.3}, "Se 4p": {"electrons_per_atom": 4.6, "centre_eV": -4.9, "lower_mark_eV": -6.1, "upper_mark_eV": -3.5}}, "states_at_the_fermi_level_per_eV_per_atom": 0.36, "mean_states_per_eV_per_atom_in_ranges_from_the_fermi_level": {"−1.5 to 0 eV": 0.24, "−0.3 to 0 eV": 0.33, "0 to 0.3 eV": 0.37, "0 to 1.5 eV": 0.56}, "shares_at_the_fermi_level_percent": {"Y 4d": 84, "Se 4p": 5, "Te 5p": 2, "P 3p": 2, "the rest": 7}, "states_at_the_fermi_level_per_eV_per_atom_of_its_element": {"Y 4d": 0.61, "P 3p": 0.053, "Te 5s": 0.004, "Te 5p": 0.067, "Se 4p": 0.068}}, "ground_state": {"method": "r²SCAN+rVV10", "program": "our DFT code", "energy_above_hull_meV_per_atom": 42, "magnetic_order": "none"}, "notes_on_the_results": {"notes": ["Part of Y 4d lies far down, among the s bands, which pull its lower mark down to −9.8 eV, and can pull its centre too, which comes out at −3.63 eV, so neither is given as a value.", "Within 1.5 eV of the Fermi level the density of states, per eV and atom and averaged over about 0.1 eV, is highest (0.85) at the upper end of that range. Within 1.5 eV of the Fermi level it is lowest (0.069) at the lower end of that range."]}, "run_times": {"this_property": ["Our DFT code, r²SCAN+rVV10 single point with density of states (8 atoms, 270 k-points, 1,600-point k-mesh for the density of states): 28 s on 16 vCPUs (AMD EPYC)."]}}